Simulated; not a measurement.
{"formula": "RbTmBeS3", "space_group": "Cmcm", "property": "refractive index and optical absorption", "method": {"name": "r²SCAN by independent particles, moved to HSE06's gap, without excitons, local fields, phonons or spin–orbit coupling", "program": "our DFT code", "known_error": "We have no test with 4f electrons held in the core, and in our tests on 54 other crystals with direct gaps over 1.2 eV, it missed the refractive index measured below the gap by 3% on average."}, "notes": ["The 4f electrons of Tm are held in the core, so every transition from or to them is missing, and the real crystal can absorb light below these onsets.", "The onsets share the error of HSE06's gap. In our tests on six semiconductors with 4f electrons in the core, HSE06's gap was narrower than the measured one, mostly an edge of absorption, by 0.35 eV on average and by up to 0.6.", "Coordinates of k are in the reciprocal axes of the conventional cell.", "The remaining notes are on the crystal's structure and ground state.", "Tm is calculated as trivalent, with its 4f electrons held in the core, so their moment and levels are left out. Its PAW file is pslibrary's, regenerated with an added f projector that was set by agreement with VASP.", "Tm's empty 4f level may really lie below the conduction band, and narrow the gap.", "The gap in r²SCAN is usually too narrow, unless a real 4f level lies inside it."], "values": {"refractive_index_at_long_wavelengths": 2.09, "electronic_permittivity": 4.38, "refractive_index_at_589_nm": 2.17, "refractive_index_at_589_nm_by_polarisation": {"along a": 2.21, "along b": 2.09, "along c": 2.2}, "birefringence_at_long_wavelengths": 0.098, "birefringence_at_589_nm": 0.119, "abbe_number": 20, "onset_of_direct_absorption_at_1_per_μm_eV": 3.72, "onset_above_band_gap_eV": 0.11, "onset_of_direct_absorption_at_10_per_μm_eV": 4.39, "direct_absorption_at_589_nm_per_μm": 0, "efficiency_of_an_ideal_solar_cell_0.5_μm_thick_by_direct_absorption_percent": 0.5}, "structure": {"cell": {"a": 3.838, "b": 14.665, "c": 10.256}, "sites": [["Rb", "4c", 0, 0.2614, 0.25], ["Tm", "4a", 0, 0, 0], ["Be", "4c", 0, 0.5409, 0.25], ["S", "4c", 0, 0.9512, 0.25], ["S", "8f", 0, 0.3849, 0.5769]], "relaxed_in": "r²SCAN", "starting_structure": "a calculated one from the Open Quantum Materials Database"}, "ground_state": {"method": "r²SCAN", "program": "our DFT code", "energy_above_hull_meV_per_atom": 22, "magnetic_order_without_4f_moments": "none"}, "notes_on_the_results": {"notes": ["Every transition is moved up by 0.54 eV, which makes the least direct gap 3.69 eV, as in HSE06. The band gap in HSE06 is 3.61 eV, and without phonons nothing is absorbed between the two.", "The transition across r²SCAN's least direct gap, at the zone-boundary point k = (0, 1, 0), is weak: its Kane energy 2|p|²/m is 0.88 eV, as a mean over polarisations (2.6 along a, 0.00 along b and 0.00 along c). The first transition at that point whose mean Kane energy is 1 eV or more lies 0.81 eV higher.", "Some polarisation reaches 1 per μm at 3.69 eV, and at 4.28 eV all of them do, a spread of 0.60 eV. By axis, it is first reached at 3.69 eV along a, 4.28 eV along b and 3.99 eV along c.", "Up to 11 eV, the mean ε₂, smoothed by 0.1 eV, has peaks of 5.9 at 5.6 eV, 5.3 at 6.1 eV and 7.5 at 8.2 eV."]}, "run_times": {"this_property": ["Our DFT code, HSE06 single point with band energies (12 atoms, 24 k-points, bands at 4 k-points): 53 s on 16 vCPUs (Intel Xeon).", "Our DFT code, r²SCAN single point with independent-particle optics (12 atoms, 81 k-points, 104 bands, k·p interpolation between the k-points): 99 s on 4 vCPUs (Intel Xeon).", "Our DFT code, r²SCAN single point with independent-particle optics (12 atoms, 81 k-points, 1 k-point for the optics, 34 empty bands): 25 s on 4 vCPUs (Intel Xeon).", "Together these used 22 vCPU-minutes."]}}